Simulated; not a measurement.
{"formula": "Rb6Au2OCl2", "space_group": "C2/m", "property": "Bader charges", "method": {"name": "r²SCAN+rVV10, with Bader's analysis of the density", "program": "our DFT code", "known_error": "In our tests on over 100 crystals, our DFT code's and VASP's mean charges of an element differed by 0.01 e in the median, and by about 0.3 e at most, in perchlorates, where our DFT code's match a calculation with all the electrons."}, "notes": ["A Bader charge is not an oxidation state: in a salt it's usually smaller, and in an alloy it also counts how the atoms share the space.", "Our own script averages the atoms' charges, and gives any maximum of the density on a bond between two like atoms of a non-metal or metalloid to those atoms.", "The values leave out spin–orbit coupling.", "The remaining notes are on the crystal's structure and ground state.", "In our tests on compounds of Rh, Ir, Pd, Pt or Au with oxygen or a halogen, the gap in r²SCAN+rVV10 was typically 30 to 50% narrower than HSE06's, which may itself be too wide."], "structure": {"cell": {"a": 8.058, "b": 13.209, "c": 8.183, "beta": 108.73}, "sites": [["Rb", "4i", 0.2017, 0, 0.289], ["Rb", "8j", 0.211, 0.1495, 0.7034], ["Au", "4g", 0, 0.1883, 0], ["O", "2c", 0, 0, 0.5], ["Cl", "4h", 0, 0.3416, 0.5]], "relaxed_in": "r²SCAN+rVV10", "starting_structure": "a calculated one from the Alexandria database"}, "values": {"mean_charges_e": {"Rb": 0.8, "Au": -0.81, "O": -1.48, "Cl": -0.85}, "mean_basin_volumes_Å3": {"Rb": 29.0, "Au": 51.7, "O": 22.2, "Cl": 38.3}}, "ground_state": {"method": "r²SCAN+rVV10", "program": "our DFT code", "energy_above_hull_meV_per_atom": 72, "magnetic_order": "none"}, "notes_on_the_results": {"notes": ["The basins leave out 9% of the cell, where the density is under 0.001 electrons per bohr³."]}, "run_times": {"this_property": ["Our DFT code, r²SCAN+rVV10 single point with Bader charges (11 atoms, 100 k-points): 18 s on 16 vCPUs (Intel Xeon)."]}}